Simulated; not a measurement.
{"formula": "Y2Ir4InSn3", "space_group": "P-4m2", "property": "electric field gradients and quadrupole couplings", "method": {"name": "r²SCAN", "program": "dft", "known_error": "These runs use's own PAW data, which differ from the ground state's."}, "notes": ["The gradients are for atoms at rest. Vzz is the tensor's principal value of largest size. A coupling is the size of eQVzz/h, for the isotope's tabulated quadrupole moment Q (Stone, IAEA, INDC(NDS)-0833, 2021). A site's number counts its element's sites in the structure's order.", "Spin–orbit coupling is left out, which can move the gradients at and beside Ir, In and Sn. In our tests it moved some heavy elements' by next to nothing, and Bi's in Bi₂Se₃ by over half."], "caution": "Some of these results are doubtful; see the notes after them.", "values": {"sites": {"Y": {"Vzz_1e21_V_per_m2": 3.33, "asymmetry": 0.11}, "Ir1": {"Vzz_1e21_V_per_m2": 8.2, "asymmetry": 0.0, "Vzz_axis": "along c", "isotope": "191Ir", "quadrupole_coupling_size_MHz": 162, "highest_NQR_line_MHz": 80.9}, "Ir2": {"Vzz_1e21_V_per_m2": 7.88, "asymmetry": 0.0, "Vzz_axis": "along c", "isotope": "191Ir", "quadrupole_coupling_size_MHz": 155, "highest_NQR_line_MHz": 77.7}, "Ir3": {"Vzz_1e21_V_per_m2": -8.36, "asymmetry": 0.91, "Vzz_axis": "along c (towards a neighbouring Sn)", "isotope": "191Ir", "quadrupole_coupling_size_MHz": 165, "highest_NQR_line_MHz": 93.1}, "In": {"Vzz_1e21_V_per_m2": -5.37, "asymmetry": 0.0, "isotope": "115In", "quadrupole_coupling_size_MHz": 100, "highest_NQR_line_MHz": 16.7}, "Sn1": {"Vzz_1e21_V_per_m2": -4.86, "asymmetry": 0.0}, "Sn2": {"Vzz_1e21_V_per_m2": -9.7, "asymmetry": 0.02}}}, "structure": {"cell": {"a": 4.321, "c": 11.21}, "sites": [["Y", "2g", 0, 0.5, 0.2429], ["Ir", "1a", 0, 0, 0], ["Ir", "1b", 0.5, 0.5, 0], ["Ir", "2g", 0, 0.5, 0.6417], ["In", "1c", 0.5, 0.5, 0.5], ["Sn", "1d", 0, 0, 0.5], ["Sn", "2g", 0, 0.5, 0.8693]], "relaxed_in": "r²SCAN", "starting_structure": "a guess, made by putting other elements into a known structure and scaling its cell"}, "ground_state": {"method": "r²SCAN", "program": "dft", "energy_above_hull_meV_per_atom": 116, "magnetic_order": "none"}, "notes_on_the_results": {"notes": ["By Löwdin's projections in the DFT code, Ir1's d orbitals hold 8.20 electrons, and dxy + dx²−y² − (dxz + dyz)/2 − dz² is −0.14, with z along the axis of Vzz; Ir2's d orbitals hold 8.19 electrons, and dxy + dx²−y² − (dxz + dyz)/2 − dz² is −0.13, with z along the axis of Vzz; Ir3's d orbitals hold 8.30 electrons, and dxy + dx²−y² − (dxz + dyz)/2 − dz² is +0.05, with z along the axis of Vzz. These counts move charge from anions to cations, so they compare only between sites with like neighbours, and to about 0.03 electron. A positive imbalance makes Vzz more positive, but uneven p orbitals, which aren't counted, often outweigh it.", "The gradient at Ir1, Ir2 and Ir3 is less sure than the known error says.", "At Y, In, Sn1 and Sn2, a coarser mesh of k-points may change the gradient by up to a quarter, or by 0.04 × 10²¹ V/m² where it is small.", "Where the asymmetry is near 1, Vzz's sign and axis say little."]}, "run_times": {"this_property": ["r²SCAN single point with electric field gradients (10 atoms, 1,960 k-points): 90 s on 4 vCPUs (Intel Xeon).", "r²SCAN single point with electric field gradients on a coarser k-mesh as a check (10 atoms, 968 k-points): 87 s on 4 vCPUs (Intel Xeon).", "r²SCAN single point (10 atoms, 384 k-points): 38 s on 4 vCPUs (AMD EPYC).", "Together these used 14 vCPU-minutes."]}}